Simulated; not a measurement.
{"formula": "Y3ScIn", "space_group": "Cmcm", "property": "Bader charges", "method": {"name": "r²SCAN, with Bader's analysis of the density", "program": "our DFT code", "known_error": "In our tests on over 100 crystals, our DFT code's and VASP's mean charges of an element differed by 0.01 e in the median, and by about 0.3 e at most, in perchlorates, where our DFT code's match a calculation with all the electrons."}, "notes": ["Sites are numbered by element in the order of the structure's list, and are given only where an element's atoms differ by 0.05 e or more.", "A Bader charge is not an oxidation state: in a salt it's usually smaller, and in an alloy it also counts how the atoms share the space.", "Our own script averages the atoms' charges, and gives any maximum of the density on a bond between two like atoms of a non-metal or metalloid to those atoms.", "Electrons between the atoms, as in an electride, count as an atom's unless the density has a maximum there.", "The remaining notes are on the crystal's structure and ground state.", "r²SCAN can give a metal moments that are too large, or that the real one lacks, and can choose the wrong order."], "structure": {"cell": {"a": 4.845, "b": 24.248, "c": 4.858}, "sites": [["Y", "4c", 0, 0.055, 0.25], ["Y", "4c", 0, 0.2502, 0.25], ["Y", "4c", 0, 0.4415, 0.25], ["Sc", "4c", 0, 0.8471, 0.25], ["In", "4c", 0, 0.6539, 0.25]], "relaxed_in": "r²SCAN", "starting_structure": "a calculated one from the Alexandria database"}, "values": {"mean_charges_e": {"Y": 0.77, "Sc": 0.13, "In": -2.23}, "charges_of_unlike_sites_e": {"Y1": 0.68, "Y2": 1.0, "Y3": 0.63}, "mean_basin_volumes_Å3": {"Y": 24.3, "Sc": 24.8, "In": 43.0}, "electrons_outside_the_atoms_per_formula_unit": 0.2}, "ground_state": {"method": "r²SCAN", "program": "our DFT code", "energy_above_hull_meV_per_atom": 75, "magnetic_order": "antiferromagnetic"}, "notes_on_the_results": {"notes": ["The density has maxima away from the nuclei, whose 0.20 electrons per formula unit belong to no atom."]}, "run_times": {"this_property": ["Our DFT code, r²SCAN single point with Bader charges (20 atoms, 140 k-points, spin-polarised): 90 s on 16 vCPUs (AMD EPYC)."]}}